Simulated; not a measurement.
{"formula": "Ni3Cu2Zn4", "space_group": "C2/m", "property": "orbital make-up of the electronic states", "method": {"name": "r²SCAN, with Löwdin's projections of the states", "program": "our DFT code", "known_error": "In our tests on 61 crystals, our DFT code and VASP agreed within 0.05 eV on a centre and 1 point on a share nine times in ten, but another choice of orbitals often changes a share by 10 to 60% of itself, and typically moves a centre by 0.1 eV, or by 0.3 for an early metal's d and 0.7 for a metal's p."}, "notes": ["Our DFT code projects the states on free atoms' orbitals, made orthogonal by Löwdin's method, and our own script averages over energy, so counts and shares are approximate.", "A shell's centre is the mean energy of the middle 80% of its filled states, over all its element's atoms, and its marks are the means around their 10% and 90% points. Its count includes its share of the bonds, so a formally empty shell has one too.", "In our tests against measurement (in arXiv:1505.05245 and arXiv:2007.11150), r²SCAN put the d states of Zn and Cd 1.6 to 3.2 eV too high.", "Energies are from the Fermi level, and states are counted down to −12 eV, or −17 for Zn 3d. A shell may have gaps between its marks, so its centre is a mean and needn't be a level. Weight in a distant band can pull a mark far out, and the centre too.", "Densities of states are of both spins, and are converged to about 5%, except beside narrow peaks and in dips. Those at the Fermi level are averaged over about 0.1 eV, so beside a steep edge they take in its tail."], "caution": "Some of these results are doubtful; see the notes after them.", "structure": {"cell": {"a": 7.747, "b": 3.718, "c": 7.573, "beta": 103.45}, "sites": [["Ni", "2a", 0, 0, 0], ["Ni", "4i", 0.3336, 0, 0.4417], ["Cu", "4i", 0.3295, 0, 0.7757], ["Zn", "4i", 0.0094, 0, 0.3391], ["Zn", "4i", 0.3363, 0, 0.1124]], "relaxed_in": "r²SCAN", "starting_structure": "a calculated one from the Alexandria database"}, "values": {"filled_shells": {"Ni 3d": {"electrons_per_atom": 9.1, "centre_eV": -1.6, "lower_mark_eV": -3.3, "upper_mark_eV": -0.6}, "Cu 3d": {"electrons_per_atom": 9.8, "centre_eV": -3.36, "lower_mark_eV": -4.4, "upper_mark_eV": -2.0}, "Zn 3d": {"electrons_per_atom": 10.0, "centre_eV": -7.6, "lower_mark_eV": -8.1, "upper_mark_eV": -6.9}}, "states_at_the_fermi_level_per_eV_per_atom": 0.4, "mean_states_per_eV_per_atom_in_ranges_from_the_fermi_level": {"−1.5 to 0 eV": 1.18, "−0.3 to 0 eV": 0.5, "0 to 0.3 eV": 0.35, "0 to 1.5 eV": 0.31}, "shares_at_the_fermi_level_percent": {"Ni 3d": 51, "Cu 3d": 5, "Zn 3d": 1, "the rest": 43}, "states_at_the_fermi_level_per_eV_per_atom_of_its_element": {"Ni 3d": 0.62, "Cu 3d": 0.088, "Zn 3d": 0.01}}, "ground_state": {"method": "r²SCAN", "program": "our DFT code", "energy_above_hull_meV_per_atom": 54, "magnetic_order": "none"}, "notes_on_the_results": {"notes": ["Within 1.5 eV of the Fermi level the density of states, per eV and atom and averaged over about 0.1 eV, is highest (2.02) at −1.45 eV. It stays above half of that from −2.28 to −0.58 eV, which reaches beyond those 1.5 eV. Within 1.5 eV of the Fermi level it is lowest (0.25) at the upper end of that range.", "The rest of the states lies in shells that aren't named, such as most elements' outer s, or in no orbital, as between the atoms. At the Fermi level it is so large that the named shells are a poor description. Most metals' empty p shells aren't projected on, so their neighbours' counts and shares take in part of that weight."]}, "run_times": {"this_property": ["Our DFT code, r²SCAN single point with density of states (9 atoms, 605 k-points, 3,600-point k-mesh for the density of states): 31 s on 16 vCPUs (AMD EPYC)."]}}